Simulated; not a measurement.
{"title": "A matched pair for the selective deposition of Cu: Cu(hfac)₂, with SiMe₃(NMe₂) as the inhibitor, on Ru(0001) and on SiO₂", "precursor": "Cu(hfac)₂ [bis(hexafluoroacetylacetonato)copper]", "inhibitor": "SiMe₃(NMe₂) [(dimethylamino)trimethylsilane]", "co-reactant": "H₂ [hydrogen]", "series": ["Selective deposition: each precursor, after SiMe₃(NMe₂) [(dimethylamino)trimethylsilane], on two surfaces. The first is bare Ru(0001), and the second is amorphous SiO₂ with 4.1 OH per nm²"], "method": "Plane-wave PAW DFT, on periodic slabs. Learned potentials quenched any glass and proposed the poses and paths, and r²SCAN+rVV10 refined the lowest, so it gives the structures, bond lengths and charges. The other functionals' energies are single points on those structures, with hybrids only where the slab has a gap. A lower pose or path may exist, and only a few sorts of first reaction were searched. On a layer those were up to three sorts at what is left of the surface, and one attack on the inhibitor.", "known_errors": "Such calculations failed our test of whether they predict a measured selectivity. A kinetic rule, which we fixed beforehand, turned their energies into a call of growth on one surface, on the other, or with no selectivity. It was right for 22 of 50 published cases (44%), where always saying “no selectivity” is right for 25. Of the 25 selective cases it got 6 and had 3 backwards, and it called 9 of the other 25 selective. Where all the functionals agreed it was right for 19 of 38. On 24 further cases it got 11, as does that same guess. This tests the slabs, the energies and that rule together, and says nothing of any one energy's accuracy. The simpler comparisons of rates that are given here weren't tested themselves, and neither they nor the methods' agreement should be read as a forecast of whether or where a film grows. Each surface is one small, ideal patch, which is taken to stay as it is. A rate is that of the most reactive site that was found, however scarce, so a face with few such sites can seem as reactive as one with many. Steps, grain boundaries, dirt, later reactions, the precursor's decomposition in the gas and the growth of nuclei are left out, so a ratio of first steps' rates isn't a film's selectivity. This method's transition states missed our check against measurements: r²SCAN+rVV10 put 18 of 19, mostly of small molecules on silicon and metals, lower against the gas than experiments do, and was off by 0.38 eV on average (76% of their mean size, or 3.7 decades in a rate at 250 °C), and rev-vdW-DF2 by 0.30 eV (59%). A second check judged r²SCAN+rVV10's mean errors by pass marks that we fixed beforehand. Its measurements are mostly of small molecules, and its desorptions mostly of weakly bound ones, near 200 K. The 55 free-energy barriers to desorption from metals were 22% off, mostly too high, which passes, but is no better than guessing one value for all (rev-vdW-DF2 was 30% off, mostly too low, and misses). Without Au and Ag r²SCAN+rVV10's error is 32%, which would miss. The 31 on bare oxides and graphite were 18% off, which passes (rev-vdW-DF2 was 29% off, and misses). The 20 prefactors of desorption were 1.5 decades off, mostly too high, which only just passes, but is no better than guessing one value for all. The 16 free-energy barriers to a first reaction on metals were 26% off, mostly too low, which misses (rev-vdW-DF2 was 26% off, mostly too low, and misses). The 14 free-energy barriers to a layer's decomposition on metals were 51% off, mostly too high, which misses, and is no better than guessing one value for all (rev-vdW-DF2 was 50% off, and misses). The worst was four times too high, in a perfect layer that left its fragments no free site, and 3 more layers gave no value. The 10 chances that a precursor reacts at a collision were 4.2 decades off, too high in 8, which misses, and is no better than guessing one value for all (rev-vdW-DF2 was 4.0 decades off, too high in 8, and misses). About half of those references are our estimates from the dose that saturates a face, whereas the calculation is for its best site. The 12 chances that H₂ or CH₄ reacts at a collision with a metal were 1.6 decades off, too high in 12, which passes (rev-vdW-DF2 was 1.0 decades off, too high in 10, and passes). The 43 full layers' densities were 27% off, which misses. On metals the outcome was right for 42 of 43 molecules that react on heating, and 18 of 27 that leave whole, which misses. Another 5 of its slowest cases hadn't ended. No rate was checked for a precursor of Mo, Ru or Hf, on a native oxide, or for any precursor on a layer. The SiO₂ slab isn't in its lowest form. The values here count from the slab as it was prepared, unless they say otherwise.", "definitions": "Energies are electronic ones, in eV, with no zero-point term. A binding energy, a top and a reaction energy count from the surface and the molecule apart, and are negative where they lie lower. A reaction's top is its highest saddle, or what stands in for one, and its products may lie higher still. Its barrier is that top above the whole molecule's bound state, as it's given. No barrier was searched between that state and the gas or a path's start, so the desorption barrier is taken as the binding's size. A reaction's values are those of the site where its path was followed, and its product may lie lower at another. A table of the fastest reaction's rates takes each method's own fastest at each temperature. But on a layer each reaction's way in from the gas was followed too, and gives the top where it's the harder step. A layer's loss counts from the intact layer, with any co-reactant apart. It's that of one of the better-held molecules, so a weaker one may go sooner, and the last ones later. A method that has no value for it is given r²SCAN+rVV10's in the fates. Those and the uptakes are a freshly dosed layer's, before any co-reactant. A star marks what is bound to the surface, and ·H a molecule or ligand that has taken up a hydrogen.", "rates": {"about": "Rates are by transition-state theory, from each named method's energies on r²SCAN+rVV10's structures, with a value for each temperature. The spread is the range of the methods' logarithms. rev-vdW-DF2 and optB88-vdW are close kin, so their agreement shows little. Gases are ideal, with their translation, rigid rotation, symmetry number and spin. Calculated vibrations are r²SCAN+rVV10's harmonic ones, of the whole molecule and of the surface's light atoms that it engages. A small imaginary one counts as real, and any under 50 cm⁻¹ is raised to that. Estimated vibrations come from a rule of ours, which turns a gas's rigid motions into soft vibrations and is fitted to calculated ones, so their prefactors are only typical ones. On 919 calculated states, most of them outside that fit, it misses the free energy's thermal part by 12% on average (about 13-fold in a rate at 280 °C), and by far more with bulky ligands, so it's shifted to match a like calculated state where there is one. For a bulky precursor that is bonded or reacting on an insulator's layer, that shift instead comes from fits of ours to how tightly its structure is held, made on about 4,000 calculated states. With each face left out in turn, they miss those states' thermal part by 5% on average (about threefold in a rate at 250 °C). They're less sure in the most crowded states, and at a top that is no saddle. On a conductor's layer the same fits are used, and are less sure, since they were made on insulators. They're corrected there by half of their mean miss on the clean face, for that precursor or else for others. Every site is taken to cover 0.2 nm², to match the calculated one, to ignore its neighbours and to trap each molecule that strikes it while it's empty. Desorption follows from that by detailed balance. “At once” marks a constant over kT/h, about 10¹³ s⁻¹, where this theory fails and no spread is given. A reaction's rate is how fast an unreacted site is converted for good, if that were its only reaction. A product can fall back until its by-product leaves, or until a further step uses it up, which is assumed to take a second. Only the time that a site spends unreacted is counted, so a rate can exceed that step's. A reaction with no barrier, whose product lies below the bound molecule, is taken straight from the gas, with no wait as that molecule, so its rate is an upper limit. A layer's group that leaves as a molecule counts as lost only once it's in the gas. An H atom that splits off an arriving molecule on a metal is assumed not to return. The rate includes the wait for a molecule, so it can't exceed the collisions, and methods that all reach that limit may still differ on the barrier. Tunnelling, other conformers and a weakly bound molecule's free gliding are left out, so the spread isn't the whole error. These are single steps on an ideal face, and not rates of growth.", "celsius": [150, 250, 350], "pressures_Pa": {"precursor": 10, "inhibitor": 100, "co-reactant": 100}}, "surfaces": {"Ru(0001)": {"is": "bare Ru(0001)", "work_function_eV": {"r²SCAN+rVV10": 5.14}}, "SiO₂": {"is": "amorphous SiO₂ with 4.1 OH per nm²", "note": "This is one patch of 1.5 nm² of one glass, whose sites differ from each other and from other patches'. It has strained small rings, and hollows about 5 Å deep.", "slab's_band_edges_from_the_vacuum_eV": {"r²SCAN+rVV10": {"highest_filled": -8.15, "lowest_empty": -1.93}, "HSE06-D3(BJ)": {"highest_filled": -9.09, "lowest_empty": -1.75}}}}, "precursor_on_the_clean_surfaces": {"Ru(0001)": {"cell": "1.57 nm², 100 atoms before the gas, 3×3 k-points and 570 eV", "doubts": ["Some of these results are doubtful; see the notes after them."], "whole_molecule": {"held_by": "6 bonds between its C and the face's Ru, 2 bonds between its Cu and the face's Ru and 6 bonds between its O and the face's Ru", "shortest_distances_Å": {"its C to the face's Ru": 2.13, "its Cu to the face's Ru": 2.64, "its O to the face's Ru": 2.18}, "its_most_stretched_bond": "Cu–O, by 25%", "bader_charge_of_the_bound_molecule_e": -2.37, "binding_energy_eV": {"r²SCAN+rVV10": -5.53, "rev-vdW-DF2": -4.66, "optB88-vdW": -4.63, "spread": "0.90 eV (16%)"}, "vibrations": "calculated", "desorption": {"log10_prefactor_per_second_at_250_C": 21.7, "log10_rate_constant_per_second": {"r²SCAN+rVV10": [-45.1, -32.3, -23.6], "rev-vdW-DF2": [-34.7, -23.9, -16.6], "optB88-vdW": [-34.3, -23.6, -16.3], "spread": [10.8, 8.7, 7.3]}}}, "fastest_reaction_by_r²SCAN+rVV10_at_250_C": {"equation": "Cu(hfac)₂ → C₁₀HCuF₁₂O₄* + H*, by C–H scission", "sort": "scission of one of its C–H bonds", "lengths_at_its_top_Å": {"C–H, parting": 1.28}, "bader_charge_of_the_gas's_atoms_at_its_end_e": -2.72, "barrier_eV": {"r²SCAN+rVV10": 1.56, "rev-vdW-DF2": 1.42, "optB88-vdW": 1.53, "spread": "0.14 eV (9%)"}, "top_eV": {"r²SCAN+rVV10": -3.97, "rev-vdW-DF2": -3.24, "optB88-vdW": -3.09, "spread": "0.88 eV (22%)"}, "reaction_energy_eV": {"r²SCAN+rVV10": -5.33, "rev-vdW-DF2": -4.54, "optB88-vdW": -4.41, "spread": "0.92 eV (17%)"}, "vibrations": "calculated", "log10_prefactor_per_second_at_250_C": 13.5}, "other_reactions": [{"equation": "Cu(hfac)₂ → Cu(hfac)* + hfac*", "doubts": ["Some of these results are doubtful; see the notes after them."], "r²SCAN+rVV10": {"reaction_energy_eV": -4.77}, "notes_on_the_results": {"doubts": ["At 250 °C its product mostly falls back.", "Its top has no imaginary vibration among the atoms that were moved, so it's very flat, or needs more of the face to move.", "One of its bonds parts where no saddle was located, so its saddle is that of another stage."]}}], "notes_on_the_results": {"doubts": ["The bound molecule comes within 2.8 Å of its periodic image, so its energy includes that contact.", "The bound molecule has a bond far longer than in the gas (Cu–O, by 25%), so it's only loosely called whole."]}}, "SiO₂": {"cell": "2.90 nm², 202 atoms before the gas, 1×1 k-points and 570 eV", "whole_molecule": {"held_by": "no bond or hydrogen bond, going by distances", "shortest_distances_Å": {"its Cu to the face's O": 2.37}, "bader_charge_of_the_bound_molecule_e": -0.06, "binding_energy_eV": {"r²SCAN+rVV10": -1.41, "optB88-vdW": -1.59, "HSE06-D3(BJ)": -1.27, "ωB97M-V": -1.44}, "vibrations": "calculated", "desorption": {"log10_prefactor_per_second_at_250_C": 18.6, "log10_rate_constant_per_second": {"r²SCAN+rVV10": [3.0, 6.0, 8.0], "rev-vdW-DF2": [6.8, 9.1, 10.6], "optB88-vdW": [0.9, 4.3, 6.6], "HSE06-D3(BJ)": [4.7, 7.4, 9.2], "ωB97M-V": [2.7, 5.8, 7.8], "spread": [5.9, 4.8, 4.0]}}}, "fastest_reaction_by_r²SCAN+rVV10_at_250_C": {"equation": "O–H* + Cu(hfac)₂ → O–Cu(hfac)* + Hhfac", "sort": "exchange of its hfac with the face's O–H", "lengths_at_its_top_Å": {"O–H, parting": 1.4, "H–O, forming": 1.07, "Cu–O, forming": 1.96}, "barrier_eV": {"r²SCAN+rVV10": 0.98, "rev-vdW-DF2": 0.92, "optB88-vdW": 1.01, "HSE06-D3(BJ)": 0.93, "ωB97M-V": 1.07, "spread": "0.15 eV (15%)"}, "top_eV": {"r²SCAN+rVV10": -0.43, "rev-vdW-DF2": -0.17, "optB88-vdW": -0.58, "HSE06-D3(BJ)": -0.34, "ωB97M-V": -0.37, "spread": "0.41 eV (95%)"}, "reaction_energy_with_the_by_product_in_the_gas_eV": {"r²SCAN+rVV10": 0.22, "rev-vdW-DF2": 0.22, "optB88-vdW": 0.03, "HSE06-D3(BJ)": 0.1, "ωB97M-V": 0.15, "spread": "0.19 eV (86%)"}, "desorption_barrier_of_the_by_product_eV": {"r²SCAN+rVV10": 0.66, "rev-vdW-DF2": 0.39, "optB88-vdW": 0.63, "HSE06-D3(BJ)": 0.44, "ωB97M-V": 0.58, "spread": "0.27 eV (41%)"}, "vibrations": "calculated", "log10_prefactor_per_second_at_250_C": 11.9}}}, "inhibitor_on_the_clean_surfaces": {"Ru(0001)": {"cell": "1.01 nm², 64 atoms before the gas, 3×3 k-points and 510 eV", "whole_molecule": {"held_by": "1 bond between its N and the face's Ru", "shortest_distances_Å": {"its N to the face's Ru": 2.35}, "its_most_stretched_bond": "Si–N, by 5%", "bader_charge_of_the_bound_molecule_e": 0.03, "binding_energy_eV": {"r²SCAN+rVV10": -1.45, "optB88-vdW": -1.15}, "vibrations": "calculated", "desorption": {"log10_prefactor_per_second_at_250_C": 18.7, "log10_rate_constant_per_second": {"r²SCAN+rVV10": [1.7, 5.0, 7.2], "rev-vdW-DF2": [5.9, 8.4, 10.0], "optB88-vdW": [5.3, 7.9, 9.6], "spread": [4.2, 3.4, 2.8]}}}, "fastest_reaction_by_r²SCAN+rVV10_at_250_C": {"equation": "SiMe₃(NMe₂) → C₅H₁₄NSi* + H*, by C–H scission", "doubts": ["Some of these results are doubtful; see the notes after them."], "sort": "scission of one of its C–H bonds", "lengths_at_its_top_Å": {"C–H, parting": 1.45}, "bader_charge_of_the_gas's_atoms_at_its_end_e": -0.6, "barrier_eV": {"r²SCAN+rVV10": 0.3, "rev-vdW-DF2": 0.34, "optB88-vdW": 0.47, "spread": "0.17 eV (57%)"}, "top_eV": {"r²SCAN+rVV10": -1.16, "rev-vdW-DF2": -0.77, "optB88-vdW": -0.69, "spread": "0.47 eV (41%)"}, "reaction_energy_eV": {"r²SCAN+rVV10": -2.25, "rev-vdW-DF2": -1.81, "optB88-vdW": -1.68, "spread": "0.57 eV (25%)"}, "vibrations": "calculated", "log10_prefactor_per_second_at_250_C": 12.0, "notes_on_the_results": {"doubts": ["Its reaction energy is that of a lower form of the product, to which no way was calculated."]}}, "log10_rate_of_the_fastest_reaction_per_site_per_second": {"r²SCAN+rVV10": [5.4, 5.3, 5.3], "rev-vdW-DF2": [5.4, 5.3, 5.1], "optB88-vdW": [5.4, 5.2, 4.7], "spread": [0.0, 0.1, 0.6]}, "other_reactions": [{"equation": "SiMe₃(NMe₂) → SiMe₃* + NMe₂*", "doubts": ["Some of these results are doubtful; see the notes after them."], "r²SCAN+rVV10": {"reaction_energy_eV": -2.14}, "notes_on_the_results": {"doubts": ["No path was found.", "On its path the molecule comes near its periodic image, so the values include that contact.", "Its reaction energy is that of a lower form of the product, to which no way was calculated."]}}]}, "SiO₂": {"cell": "1.45 nm², 101 atoms before the gas, 1×1 k-points and 540 eV", "whole_molecule": {"held_by": "1 hydrogen bond between its N and the face's H", "shortest_distances_Å": {"its N to the face's H": 1.61}, "its_most_stretched_bond": "Si–N, by 3%", "bader_charge_of_the_bound_molecule_e": 0.12, "binding_energy_eV": {"r²SCAN+rVV10": -1.08, "rev-vdW-DF2": -1.06, "optB88-vdW": -1.3, "HSE06-D3(BJ)": -1.18, "ωB97M-V": -1.06, "spread": "0.24 eV (22%)"}, "vibrations": "calculated", "desorption": {"log10_prefactor_per_second_at_250_C": 18.4, "log10_rate_constant_per_second": {"r²SCAN+rVV10": [6.5, 8.8, 10.3], "rev-vdW-DF2": [6.8, 9.0, 10.5], "optB88-vdW": [4.0, 6.7, 8.6], "HSE06-D3(BJ)": [5.4, 7.9, 9.6], "ωB97M-V": [6.9, 9.1, 10.6], "spread": [2.4, 2.0]}}}, "fastest_reaction_by_r²SCAN+rVV10_at_250_C": {"equation": "O–H* + SiMe₃(NMe₂) → O–SiMe₃* + HNMe₂", "doubts": ["Some of these results are doubtful; see the notes after them."], "sort": "exchange of its NMe₂ with the face's O–H", "lengths_at_its_top_Å": {"O–H, parting": 2.16, "H–N, forming": 1.02, "Si–O, forming": 1.93}, "barrier_eV": {"r²SCAN+rVV10": 0.45, "rev-vdW-DF2": 0.48, "optB88-vdW": 0.43, "HSE06-D3(BJ)": 0.54, "ωB97M-V": 0.38, "spread": "0.16 eV (36%)"}, "top_eV": {"r²SCAN+rVV10": -0.64, "rev-vdW-DF2": -0.59, "optB88-vdW": -0.87, "HSE06-D3(BJ)": -0.64, "ωB97M-V": -0.68, "spread": "0.28 eV (44%)"}, "reaction_energy_with_the_by_product_in_the_gas_eV": {"r²SCAN+rVV10": -0.99, "rev-vdW-DF2": -0.92, "optB88-vdW": -1.02, "HSE06-D3(BJ)": -1.01, "ωB97M-V": -1.0, "spread": "0.10 eV (10%)"}, "desorption_barrier_of_the_by_product_eV": {"r²SCAN+rVV10": 0.51, "rev-vdW-DF2": 0.47, "optB88-vdW": 0.66, "HSE06-D3(BJ)": 0.54, "ωB97M-V": 0.54, "spread": "0.19 eV (37%)"}, "vibrations": "calculated", "log10_prefactor_per_second_at_250_C": 12.1, "notes_on_the_results": {"doubts": ["An approximate top stands in for its transition state, so its rate is rough.", "Its top is a saddle that a separate search of ours found, and wasn't converged again here."]}}, "log10_rate_of_the_fastest_reaction_per_site_per_second": {"r²SCAN+rVV10": [4.4, 3.3, 2.6], "rev-vdW-DF2": [3.8, 2.8, 2.2], "optB88-vdW": [5.2, 5.1, 4.4], "HSE06-D3(BJ)": [4.1, 3.3, 2.6], "ωB97M-V": [4.8, 3.7]}}}, "inhibitor_layers": {"Ru(0001)": {"form": "a layer of SiC₅H₁₄N from SiMe₃(NMe₂), held by C–Ru and N–Ru bonds (SiMe₃(NMe₂) → SiC₅H₁₄N* + ½ H₂)", "molecules_in_the_cell": 3, "molecules_per_nm2": 1.9, "height_Å": 5.4, "bonds_to_the_face": {"C–Ru": {"for_each_molecule": 3.0, "mean_Å": 2.33}, "N–Ru": {"for_each_molecule": 1.0, "mean_Å": 2.34}}, "share_of_the_face_hidden_from_above": 0.8, "widest_opening_from_above_Å": 1.8, "widest_opening_with_one_missing_Å": 7.6, "energy_of_adding_the_first_eV": {"r²SCAN+rVV10": -1.65, "rev-vdW-DF2": -1.35, "optB88-vdW": -1.29, "spread": "0.36 eV (22%)"}, "loss_by_heat": {"equation": "C₅H₁₄NSi* → CH₂* + C₄H₁₂NSi*", "doubts": ["Only the scission of one of each molecule's Si–C bonds was searched. Its other bonds may part far sooner.", "Some of these results are doubtful; see the notes after them."], "top_eV": {"r²SCAN+rVV10": 0.25, "rev-vdW-DF2": 0.23, "optB88-vdW": 0.3, "spread": "0.07 eV (28%)"}, "reaction_energy_eV": {"r²SCAN+rVV10": -0.73, "rev-vdW-DF2": -0.68, "optB88-vdW": -0.59, "spread": "0.14 eV (19%)"}, "vibrations": "calculated and estimated", "log10_rate_of_crossing_its_top_per_molecule_per_second": {"r²SCAN+rVV10": [10.1, 10.6, 11.0], "rev-vdW-DF2": [10.3, 10.8, 11.1], "optB88-vdW": [9.4, 10.1, 10.5], "spread": [0.9, 0.7, 0.6]}, "notes_on_the_results": {"doubts": ["By r²SCAN+rVV10 at 250 °C its product mostly falls back, so its rate of crossing is an upper limit on its decomposing by this path.", "Another proposed path, which might be lower, came to nothing in DFT.", "In C₅H₁₄NSi* → CH₂* + C₄H₁₂NSi* nothing was followed to the gas. Its products were reached by no joined path, and may still lie far above their lowest places. So the molecule may decompose nearly as fast as it crosses that top.", "Its reaction energy is that of a lower form of the product, to which no way was calculated."]}}, "loss_by_H₂": {"equation": "C₅H₁₄NSi* + H₂ → SiMe₃(NMe₂) + H*", "doubts": ["Some of these results are doubtful; see the notes after them."], "top_eV": {"r²SCAN+rVV10": -0.13, "rev-vdW-DF2": 0.01, "optB88-vdW": 0.06, "spread": "0.19 eV (146%)"}, "reaction_energy_with_the_by_product_in_the_gas_eV": {"r²SCAN+rVV10": 0.61, "rev-vdW-DF2": 0.45, "optB88-vdW": 0.54, "spread": "0.16 eV (26%)"}, "vibrations": "calculated", "log10_rate_per_molecule_per_second": {"r²SCAN+rVV10": [-1.6, 2.5, 4.5], "rev-vdW-DF2": [1.6, 3.6, 3.9], "optB88-vdW": [2.0, 3.4, 3.5], "spread": [3.6, 1.0]}, "notes_on_the_results": {"doubts": ["Its path passes through a minimum at -1.14 eV in r²SCAN+rVV10, and its rate includes the wait there, with another state's vibrations standing in for that minimum's.", "This is of H₂'s binding. The face has rearranged under the bound molecule, in that 2 of its Ru–C and 1 of its Ru–H bonds parted. The binding includes that, and no barrier to it was searched for.", "This is of H₂'s binding. The bound molecule has a bond far longer than in the gas (H–H, by 31%), so it's only loosely called whole.", "The layer is crowded, in that its weakest molecule gains 0.4 eV less than a lone one in r²SCAN+rVV10. Any one molecule's loss can relieve that, so a fast loss may only thin the layer."]}}}, "SiO₂": {"form": "a layer of SiC₃H₉ from SiMe₃(NMe₂), held by Si–O bonds, in place of some of the face's H (SiMe₃(NMe₂) + H* → SiC₃H₉* + C₂H₇N)", "molecules_in_the_cell": 4, "molecules_per_nm2": 2.8, "bonds_to_the_face": {"Si–O": {"for_each_molecule": 1.0, "mean_Å": 1.67}}, "share_of_the_face_hidden_from_above": 0.79, "widest_opening_with_one_missing_Å": 5.1, "face's_protons_left_in_the_cell": {"O–H": 2}, "energy_of_adding_the_first_eV": {"r²SCAN+rVV10": -1.06, "rev-vdW-DF2": -0.97, "optB88-vdW": -1.11, "HSE06-D3(BJ)": -1.12, "ωB97M-V": -1.06, "spread": "0.15 eV (14%)"}, "loss_by_heat": {"equation": "C₃H₉OSi* + H* → C₃H₁₀OSi", "doubts": ["Some of these results are doubtful; see the notes after them."], "top_eV": {"r²SCAN+rVV10": 1.49, "rev-vdW-DF2": 1.39, "optB88-vdW": 1.46, "HSE06-D3(BJ)": 1.59, "ωB97M-V": 1.52, "spread": "0.20 eV (13%)"}, "reaction_energy_with_the_by_product_in_the_gas_eV": {"r²SCAN+rVV10": 2.16, "rev-vdW-DF2": 1.95, "optB88-vdW": 2.21, "HSE06-D3(BJ)": 2.31, "ωB97M-V": 2.17, "spread": "0.36 eV (17%)"}, "vibrations": "calculated and estimated", "log10_rate_per_molecule_per_second": {"r²SCAN+rVV10": [-5.6, -1.4], "rev-vdW-DF2": [-3.7, -0.4, 1.9], "optB88-vdW": [-6.0, -1.5, 1.2], "HSE06-D3(BJ)": [-7.2, -2.5, 0.2], "ωB97M-V": [-5.7, -1.7, 0.8]}, "notes_on_the_results": {"doubts": ["Its top has no imaginary vibration among the atoms that were moved, so it's very flat, or needs more of the face to move.", "A path with a saddle 0.28 eV lower was passed over, for its poorer product or its other stages.", "The step C₃H₉OSi* + H* → C₃H₁₀OSi uses up a cell's 2 remaining acidic H, so by itself it can take at most 2 of its 4 molecules, and only thins the layer.", "The layer is crowded, in that its weakest molecule gains 0.4 eV less than a lone one in r²SCAN+rVV10. Any one molecule's loss can relieve that, so a fast loss may only thin the layer."]}}, "loss_by_H₂": {"equation": "C₃H₉Si* + H₂ → C₃H₁₀Si + H*", "doubts": ["Some of these results are doubtful; see the notes after them."], "top_eV": {"r²SCAN+rVV10": 2.46, "rev-vdW-DF2": 2.38, "optB88-vdW": 2.44, "HSE06-D3(BJ)": 2.45, "ωB97M-V": 2.59, "spread": "0.21 eV (9%)"}, "reaction_energy_with_the_by_product_in_the_gas_eV": {"rev-vdW-DF2": 1.13, "optB88-vdW": 1.4, "HSE06-D3(BJ)": 1.21, "ωB97M-V": 1.29}, "vibrations": "calculated", "log10_rate_per_molecule_per_second": {"rev-vdW-DF2": [-24.9, -19.4, -15.7], "optB88-vdW": [-25.6, -20.0, -16.1], "HSE06-D3(BJ)": [-25.7, -16.2], "ωB97M-V": [-27.4, -21.4, -17.4]}, "notes_on_the_results": {"doubts": ["The layer is crowded, in that its weakest molecule gains 0.4 eV less than a lone one in r²SCAN+rVV10. Any one molecule's loss can relieve that, so a fast loss may only thin the layer."]}}}}, "precursor_on_a_full_layer": {"Ru(0001)": {"note": "These take the layer as given, though r²SCAN+rVV10 doesn't show it to stay at 150 or 250 or 350 °C.", "cell": "1.57 nm², with 163 atoms in the slab and its layer, 2×2 k-points and a cutoff of 570 eV", "doubts": ["Some of these results are doubtful; see the notes after them."], "not_searched": ["The products of scission of its Cu–hfac bond didn't keep their bonds as DFT relaxed them."], "whole_molecule": {"held_by": "the charge that it has traded with the surface, with no bond or hydrogen bond, going by distances", "shortest_distances_Å": {"its F to an inhibitor's H": 2.4}, "height_of_its_Cu_above_the_undisturbed_layer's_highest_heavy_atom_Å": 2.1, "bader_charge_of_the_bound_molecule_e": -0.52, "binding_energy_eV": {"r²SCAN+rVV10": -1.21, "rev-vdW-DF2": -1.21, "optB88-vdW": -1.63, "spread": "0.42 eV (35%)"}, "vibrations": "estimated", "desorption": {"log10_prefactor_per_second_at_250_C": 18.8, "log10_rate_constant_per_second": {"r²SCAN+rVV10": [5.8, 8.3, 9.9], "rev-vdW-DF2": [5.7, 8.2, 9.9], "optB88-vdW": [0.7, 4.2, 6.5], "spread": [5.1, 4.1, 3.4]}}}, "fastest_reaction_by_r²SCAN+rVV10_at_250_C": {"equation": "Cu(hfac)₂ → C₁₀HCuF₁₂O₄* + H*, by C–H scission", "doubts": ["Some of these results are doubtful; see the notes after them."], "sort": "scission of one of its C–H bonds", "lengths_at_its_top_Å": {"C–H, parting": 1.7}, "barrier_eV": {"r²SCAN+rVV10": 0.81, "rev-vdW-DF2": 1.06, "optB88-vdW": 1.09, "spread": "0.28 eV (35%)"}, "top_eV": {"r²SCAN+rVV10": -0.4, "rev-vdW-DF2": -0.16, "optB88-vdW": -0.54, "spread": "0.38 eV (95%)"}, "reaction_energy_eV": {"r²SCAN+rVV10": -1.13, "rev-vdW-DF2": -0.81, "optB88-vdW": -1.18, "spread": "0.37 eV (33%)"}, "vibrations": "estimated", "log10_prefactor_per_second_at_250_C": 11.3, "notes_on_the_results": {"doubts": ["By r²SCAN+rVV10 at 250 °C its H could return within a second, so its rate holds only if that H is carried off.", "Its saddle wasn't followed down to the reactants and the products.", "The search moved inhibitors by up to 2.8 Å across the face, and the energies include that. No barrier to those moves was calculated, so the layer may block more than this shows."]}}, "log10_rate_of_the_fastest_reaction_per_site_per_second": {"r²SCAN+rVV10": [1.6, 0.8], "rev-vdW-DF2": [0.0, -0.7, -1.2], "optB88-vdW": [2.2, 2.7, 1.9]}, "notes_on_the_results": {"doubts": ["The bound precursor is partly or wholly an ion, with no bond to the face or the layer. Such ions repel, so this binding holds only for about one to a cell, and doesn't show that they would fill the sites. No hybrid checked that transfer of charge, which semilocal functionals tend to overstate."]}}, "SiO₂": {"note": "These take the layer as given, though r²SCAN+rVV10 doesn't show it to stay at 350 °C.", "cell": "1.45 nm², with 149 atoms in the slab and its layer, 1×1 k-points and a cutoff of 570 eV", "doubts": ["Some of these results are doubtful; see the notes after them."], "whole_molecule": {"held_by": "no bond or hydrogen bond, going by distances", "shortest_distances_Å": {"its Cu to an inhibitor's H": 2.56}, "height_of_its_Cu_above_the_undisturbed_layer's_highest_heavy_atom_Å": 2.2, "bader_charge_of_the_bound_molecule_e": -0.06, "binding_energy_eV": {"r²SCAN+rVV10": -0.87, "rev-vdW-DF2": -0.69, "optB88-vdW": -1.16, "HSE06-D3(BJ)": -0.75, "spread": "0.47 eV (54%)"}, "vibrations": "estimated", "desorption": {"log10_prefactor_per_second_at_250_C": 18.5, "log10_rate_constant_per_second": {"r²SCAN+rVV10": [9.5, 11.2, 12.4], "rev-vdW-DF2": [11.5, 12.9, "at once"], "optB88-vdW": [6.1, 8.5, 10.1], "HSE06-D3(BJ)": [10.9, 12.4, "at once"], "spread": [5.4, 4.4, null]}}}, "fastest_reaction_by_r²SCAN+rVV10_at_250_C": {"equation": "O–H* + Cu(hfac)₂ → O–Cu(hfac)* + Hhfac", "sort": "exchange of its hfac with the face's O–H", "lengths_at_its_top_Å": {"O–H, parting": 1.26, "H–O, forming": 1.17, "Cu–O, forming": 1.94}, "barrier_eV": {"r²SCAN+rVV10": 2.17, "rev-vdW-DF2": 2.32, "optB88-vdW": 2.19, "HSE06-D3(BJ)": 2.41, "spread": "0.24 eV (11%)"}, "top_eV": {"r²SCAN+rVV10": 1.3, "rev-vdW-DF2": 1.63, "optB88-vdW": 1.04, "HSE06-D3(BJ)": 1.66, "spread": "0.62 eV (48%)"}, "reaction_energy_with_the_by_product_in_the_gas_eV": {"r²SCAN+rVV10": 0.64, "rev-vdW-DF2": 0.85, "optB88-vdW": 0.6, "HSE06-D3(BJ)": 0.72, "spread": "0.25 eV (39%)"}, "desorption_barrier_of_the_by_product_eV": "The products lie under 0.1 eV higher apart than where the path ended, which may be a strained state.", "vibrations": "estimated", "log10_prefactor_per_second_at_250_C": 12.1}, "log10_rate_of_the_fastest_reaction_per_site_per_second": {"r²SCAN+rVV10": [-17.7, -14.9, -12.9], "rev-vdW-DF2": [-21.6, -18.0, -15.5], "optB88-vdW": [-14.6, -12.3, -10.7], "HSE06-D3(BJ)": [-21.9, -18.3, -15.8], "spread": [7.3, 6.0, 5.1]}, "other_reactions": [{"equation": "O–[C₃H₉Si]* + Cu(hfac)₂ → O–Cu(hfac)* + [C₃H₉Si]hfac, where the inhibitor's group is in square brackets", "r²SCAN+rVV10": {"reaction_energy_with_the_by_product_in_the_gas_eV": 0.89}}], "notes_on_the_results": {"doubts": ["The bound precursor comes within 2.8 Å of its periodic image, so its energy includes that contact."]}}}, "precursor_on_a_layer_with_one_molecule_missing": {"Ru(0001)": {"note": "These take the layer as given, though r²SCAN+rVV10 doesn't show it to stay at 150 or 250 or 350 °C.", "cell": "1.57 nm², with 142 atoms in the slab and its layer, 2×2 k-points and a cutoff of 570 eV", "not_searched": ["No further reaction was searched, since in the learned potential the precursor reacts freely with the face itself."], "whole_molecule": {"held_by": "bonding of its C to the face's Ru and bonding of its O to the face's Ru", "shortest_distances_Å": {"its C to the face's Ru": 2.14}, "height_of_its_Cu_above_the_undisturbed_layer's_highest_heavy_atom_Å": -1.6, "bader_charge_of_the_bound_molecule_e": -1.51, "binding_energy_eV": {"r²SCAN+rVV10": -3.57, "rev-vdW-DF2": -2.95, "optB88-vdW": -3.37, "spread": "0.62 eV (17%)"}, "vibrations": "estimated", "desorption": {"log10_prefactor_per_second_at_250_C": 20.4, "log10_rate_constant_per_second": {"r²SCAN+rVV10": [-21.9, -13.8, -8.3], "rev-vdW-DF2": [-14.6, -7.9, -3.3], "optB88-vdW": [-19.6, -11.9, -6.7], "spread": [7.3, 5.9, 5.0]}}}, "fastest_reaction_by_r²SCAN+rVV10_at_250_C": {"equation": "Cu(hfac)₂ → its products* (Cu–O parted)", "doubts": ["Some of these results are doubtful; see the notes after them."], "sort": "the reaction of a pose as DFT relaxed it", "reaction_energy_eV": {"r²SCAN+rVV10": -4.38, "rev-vdW-DF2": -3.79, "optB88-vdW": -4.19, "spread": "0.59 eV (13%)"}, "vibrations": "estimated", "notes_on_the_results": {"doubts": ["No barrier was found on the path to its product, so its rate is an upper limit.", "That nothing hinders its way from the gas is the learned potential's finding alone."]}}, "log10_rate_of_the_fastest_reaction_per_site_per_second": {"r²SCAN+rVV10": [4.1, 4.0, 4.0], "rev-vdW-DF2": [4.1, 4.0, 4.0], "optB88-vdW": [4.1, 4.0, 4.0], "spread": [0.0, 0.0, 0.0]}}, "SiO₂": {"note": "These take the layer as given, though r²SCAN+rVV10 doesn't show it to stay at 350 °C.", "cell": "1.45 nm², with 137 atoms in the slab and its layer, 1×1 k-points and a cutoff of 570 eV", "whole_molecule": {"held_by": "no bond or hydrogen bond, going by distances", "shortest_distances_Å": {"its Cu to an inhibitor's H": 2.55}, "height_of_its_Cu_above_the_undisturbed_layer's_highest_heavy_atom_Å": 1.8, "bader_charge_of_the_bound_molecule_e": -0.06, "binding_energy_eV": {"r²SCAN+rVV10": -1.01, "rev-vdW-DF2": -0.83, "optB88-vdW": -1.3, "HSE06-D3(BJ)": -0.89, "ωB97M-V": -1.03, "spread": "0.47 eV (47%)"}, "vibrations": "estimated", "desorption": {"log10_prefactor_per_second_at_250_C": 18.5, "log10_rate_constant_per_second": {"r²SCAN+rVV10": [7.8, 9.9, 11.3], "rev-vdW-DF2": [9.9, 11.5, 12.6], "optB88-vdW": [4.3, 7.1, 8.9], "HSE06-D3(BJ)": [9.3, 11.0, 12.2], "ωB97M-V": [7.6, 9.7, 11.1], "spread": [5.6, 4.4, 3.7]}}}, "fastest_reaction_by_r²SCAN+rVV10_at_250_C": {"equation": "O–H* + Cu(hfac)₂ → O–Cu(hfac)* + Hhfac", "doubts": ["Some of these results are doubtful; see the notes after them."], "sort": "exchange of its hfac with the face's O–H", "lengths_at_its_top_Å": {"O–H, parting": 1.49, "H–O, forming": 1.06, "Cu–O, forming": 1.86}, "barrier_eV": {"r²SCAN+rVV10": 1.25, "rev-vdW-DF2": 1.38, "optB88-vdW": 1.28, "HSE06-D3(BJ)": 1.37, "ωB97M-V": 1.2, "spread": "0.18 eV (14%)"}, "top_eV": {"r²SCAN+rVV10": 0.25, "rev-vdW-DF2": 0.55, "optB88-vdW": -0.02, "HSE06-D3(BJ)": 0.48, "ωB97M-V": 0.18, "spread": "0.57 eV (228%)"}, "reaction_energy_with_the_by_product_in_the_gas_eV": {"r²SCAN+rVV10": 0.82, "rev-vdW-DF2": 0.78, "optB88-vdW": 0.58, "HSE06-D3(BJ)": 0.76, "ωB97M-V": 0.75, "spread": "0.24 eV (29%)"}, "desorption_barrier_of_the_by_product_eV": {"r²SCAN+rVV10": 0.72, "rev-vdW-DF2": 0.47, "optB88-vdW": 0.83, "HSE06-D3(BJ)": 0.47, "ωB97M-V": 0.73, "spread": "0.36 eV (50%)"}, "vibrations": "calculated and estimated", "log10_prefactor_per_second_at_250_C": 12.2, "notes_on_the_results": {"doubts": ["Its saddle wasn't followed down to the reactants and the products."]}}, "log10_rate_of_the_fastest_reaction_per_site_per_second": {"r²SCAN+rVV10": [-5.9, -5.0, -4.5], "rev-vdW-DF2": [-9.0, -7.8, -6.9], "optB88-vdW": [-2.4, -2.3], "HSE06-D3(BJ)": [-8.3, -7.2, -6.4], "ωB97M-V": [-5.1, -4.3, -3.9]}}}, "comparison": {"about": "These are calculated steps on ideal slabs, and no forecast of whether or where a film grows, even where the methods agree. A rule that we built on such steps called 22 of 50 published cases of selective deposition rightly (44%), where always saying “no selectivity” gets 25. What follows comes from the same states as the rates above. The precursor's uptake is how often an empty site gains it for at least a second. Where the bound molecule stays that long, every collision is assumed to count, less any that a calculated saddle before that state turns back. Otherwise it's the collisions times the chance of its likeliest reaction that leaves its central atom there. It has a range where a product can fall back or carry that atom off, or where the whole molecule, if it ignored its neighbours, would fill most sites but leaves within a second, as the further step that uses that state up takes a second or no time. Where r²SCAN+rVV10 has a by-product leave within that second, its calculated exit is the further step, and gives no range. By our own criterion the inhibitor stays where a lone molecule takes the layer's form within 100 s at 100 Pa, and then can't return to the gas within a second. A form that loses an H to a metal, or an acidic one to a bare metallic nitride's N or a metal's adsorbed O (whose hop to the metal is assumed), stays instead unless it's over 0.2 eV uphill in free energy, with that H adsorbed or gone as H₂ at 0.1 Pa, and always where we lack the H's energy. The layer is then taken to be complete, unless heat removes one of its molecules, or takes one over the top of a scission on a metal (other than a β hydrogen's), within a second, which may only thin it, and the precursor then has no rate. Nor has it where a form that wouldn't last crosses such a top, or loses one of two fragments other than H, sooner than it returns to the gas. Otherwise, where no form stays the surface is taken to be clean, though a few molecules may still break there, and where only another form does, whose layer wasn't calculated, the precursor has no rate. A layer is full by our own cut-off on what a further molecule gains, and a missing molecule's site is as it was before the inhibitor came. Further bonds, cross-links and reactions of a molecule's leftover ligands are left out, and only a few sorts of loss were searched. A form that has given off a by-product is assumed not to return, though on a hydroxylated oxide it might, by taking a neighbouring OH's proton.", "the_inhibitor's_fate": {"Ru(0001)": {"note": "These leave out a possible way of decomposing, which wasn't searched.", "r²SCAN+rVV10": ["thins or decomposes", "thins or decomposes", "thins or decomposes"], "rev-vdW-DF2": ["thins or decomposes", "thins or decomposes", "thins or decomposes"], "optB88-vdW": ["thins or decomposes", "thins or decomposes", "thins or decomposes"]}, "SiO₂": {"r²SCAN+rVV10": ["stays", "stays", "is thinned by heat"], "rev-vdW-DF2": ["stays", "stays", "is thinned by heat"], "optB88-vdW": ["stays", "stays", "is thinned by heat"], "HSE06-D3(BJ)": ["stays", "stays", "is thinned by heat"], "ωB97M-V": ["stays", "stays", "is thinned by heat"]}}, "log10_of_the_precursor's_uptake_on_Ru(0001)_over_that_on_SiO₂": {"without the inhibitor": {"r²SCAN+rVV10": ["0.0 to 3.2"], "rev-vdW-DF2": [4.7, 5.0, 5.1], "optB88-vdW": ["0.0 to 1.0", 1.2, 1.8]}}, "at_250_C": {"the inhibitor": "By r²SCAN+rVV10, on Ru(0001) the inhibitor thins or decomposes, and on SiO₂ it stays. On Ru(0001) heat breaks up a better-held molecule of the layer in very roughly 10^-11 s (C₅H₁₄NSi* → CH₂* + C₄H₁₂NSi*, -0.7 eV), though its fragments may rejoin. What that leaves can differ from the calculated gap. On Ru(0001) H₂ removes a better-held molecule of the layer in about 10^-3 s (C₅H₁₄NSi* + H₂ → SiMe₃(NMe₂) + H*, +0.6 eV), which may only thin it, as it's crowded. What that leaves can differ from the calculated gap. On SiO₂ the inhibitor's own barrier is rough, as its top is no saddle. On SiO₂ heat removes a better-held molecule of the layer in very roughly 10^1 s (C₃H₉OSi* + H* → C₃H₁₀OSi, +2.2 eV), but that uses up the acidic H, and so only thins it. What that leaves can differ from the calculated gap. On SiO₂ one more molecule would still lower the free energy, by about 0.5 eV. On SiO₂ our full layer is denser than most measured trimethylsilyl layers on silica, so a real one may block far less.", "without the inhibitor": "By r²SCAN+rVV10, on Ru(0001) the precursor binds by 5.5 eV and stays, and is assumed to be taken up at every collision, which is an upper limit, as any barrier on its way in is left out. On Ru(0001) its bound state already has a bond far longer than in the gas, and so is partly reacted. On SiO₂ the precursor is taken up by reacting (O–H* + Cu(hfac)₂ → O–Cu(hfac)* + Hhfac), at about 10^1 s⁻¹. Its calculated uptake is at least tenfold faster on Ru(0001) by all 3 methods. It's over 1 s⁻¹ on both by r²SCAN+rVV10 and optB88-vdW."}}}